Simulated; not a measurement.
{"formula": "RuBrCl2", "space_group": "Ama2", "property": "Mössbauer parameters", "of": {"nucleus": "99Ru"}, "method": {"name": "r²SCAN+rVV10", "program": "dft", "known_error": "In our tests its isomer shifts missed 11 measured ones by 0.06 mm/s on average, of a range of 1.9."}, "notes": ["The parameters are for atoms at rest. Velocities are for the γ ray of 89.4 keV. The coupling is eQVzz, for the excited level's tabulated quadrupole moment Q of +231 mb (Stone, IAEA, INDC(NDS)-0833, 2021).", "The hyperfine field rests on the calculated magnetic order, leaves out its orbital and dipolar parts, which can be as large, and isn't given as a value. In our tests on two oxides, with parallel spins, it was 0.9 and 2.9 times the measured one.", "The isomer shift is against Ru metal, from the density at the nucleus by a straight line that is fitted to the measured shifts of 11 sites. Four of those are complex ions, which we calculated in salts of our own choice. We haven't compared this nucleus's calculated couplings with measured ones.", "The gradients are those of the magnetic state, whose order, uneven filling of the orbitals or slight distortion can give a site a gradient or an asymmetry that the structure's symmetry forbids.", "The gradient at Ru depends on how its open d shell is filled, which spin–orbit coupling, left out here, can change. In our tests on four salts of Fe with nearly degenerate d orbitals, the splittings were mostly 1.6 to 3 times too large.", "The remaining notes are on the crystal's structure and ground state.", "Without a U, r²SCAN+rVV10 can turn an insulating oxide or halide with moments into a metal.", "r²SCAN+rVV10 can give a metal moments that are too large, or that the real one lacks, and can choose the wrong order."], "values": {"sites": {"Ru": {"isomer_shift_mm_per_s": -0.65, "quadrupole_coupling_mm_per_s": 0.77, "Vzz_1e21_V_per_m2": 9.94, "asymmetry": 0.03, "Vzz_axis": "along a", "contact_hyperfine_field_T": null}}}, "structure": {"cell": {"a": 5.674, "b": 6.135, "c": 10.837}, "sites": [["Ru", "4a", 0, 0, 0], ["Br", "4b", 0.25, 0.1693, 0.1612], ["Cl", "4b", 0.25, 0.1564, 0.8487], ["Cl", "4b", 0.25, 0.1937, 0.4985]], "relaxed_in": "r²SCAN+rVV10", "starting_structure": "a calculated one from the Open Quantum Materials Database"}, "ground_state": {"method": "r²SCAN+rVV10", "program": "dft", "energy_above_hull_meV_per_atom": 9, "magnetic_order": "ferromagnetic"}, "notes_on_the_results": {"notes": ["At Ru the calculation gives a contact hyperfine field of −4.3 T, counted as positive along the crystal's net spin moment.", "By Löwdin's projections, Ru's d orbitals hold 6.95 electrons, and dxy + dx²−y² − (dxz + dyz)/2 − dz² is +0.25, with z along the axis of Vzz. These counts move charge from anions to cations, so they compare only between sites with like neighbours, and to about 0.03 electron. A positive imbalance makes Vzz more positive, but uneven p orbitals, which aren't counted, often outweigh it."]}, "run_times": {"this_property": ["r²SCAN+rVV10 single point with electric field gradients, 2 runs (8 atoms, spin-polarised): 80 s (1,024 k-points) and 2.1 min (2,200 k-points) on 16 vCPUs (Intel Xeon).", "r²SCAN+rVV10 single point (8 atoms, 504 k-points, spin-polarised): 21 s on 16 vCPUs (AMD EPYC).", "Together these used 60 vCPU-minutes."]}}